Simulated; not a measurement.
{"formula": "CaSO4", "space_group": "P6_222", "property": "Pockels effect", "method": {"name": "r²SCAN perturbation theory for χ⁽²⁾, the Raman tensors, the Born charges and the vibrations at Γ, in a clamped cell at 0 K and at low optical frequency", "program": "The DFT code, with our own scripts for combining those by Veithen, Gonze and Ghosez's formula", "known_error": "In our tests on ten bulk crystals with gaps over 1.5 eV in r²SCAN, a main entry was typically 16% from the measured one and 0.6 to 1.3 times it, but three or four times off against films of AlN and GaN, and other entries were rougher."}, "notes": ["r is in Voigt's notation, with x along a and z along c. Symmetry gives the entries that aren't listed, and all change sign in the inverted crystal.", "Each largest value is over all polarisations of the light and directions of the field. The field's sense, which isn't given, is the one that makes r positive, and its parts' signs follow that.", "A field E changes the refractive index n by −n³rE/2.", "The remaining notes are on the crystal's structure and ground state.", "A real form can lie above another if it is made at high pressure or temperature. DFT can also misrank two forms, as r²SCAN puts rutile above anatase, and hcp Co above bcc.", "The gap in r²SCAN is typically 20 to 30% too narrow, by our tests."], "structure": {"cell": {"a": 6.987, "c": 6.28}, "sites": [["Ca", "3c", 0.5, 0, 0], ["S", "3d", 0.5, 0, 0.5], ["O", "12k", 0.1363, 0.4472, 0.3082]], "relaxed_in": "r²SCAN", "starting_structure": "a measured one from the Crystallography Open Database"}, "values": {"largest_r_pm_per_V": 0.14, "largest_n3r_pm_per_V": 0.5, "largest_n3r_over_the_permittivity_along_the_field_pm_per_V": 0.1, "of_the_largest_r": {"light_polarised": "at θ = 45° from z, at any φ", "field": "at θ = 90° from z and at the light's φ plus 90°", "electrons_part_pm_per_V": 0.0, "ions_part_pm_per_V": 0.14, "clamped_permittivity_along_the_field": 5.09, "vibrations_that_give_most": [{"frequency_cm-1": 123, "part_pm_per_V": 0.26, "kinetic_energy": "49% on O, 29% on Ca and 22% on S"}, {"frequency_cm-1": 226, "part_pm_per_V": -0.19, "kinetic_energy": "59% on Ca and 35% on O"}, {"frequency_cm-1": 256, "part_pm_per_V": 0.13, "kinetic_energy": "58% on Ca and 34% on O"}]}, "r_pm_per_V": {"r41": 0.14}, "electrons_parts_pm_per_V": {"r41": 0.0}, "ions_parts_pm_per_V": {"r41": 0.14}, "refractive_indices_for_light_polarised": {"across c": 1.507, "along c": 1.574}}, "measured": ["Measured: refractive index 1.505 (at 589 nm, in the basal plane, uniaxial form).", "Measured: refractive index 1.56 (γ-anhydrite (soluble anhydrite, hexagonal), at 589 nm, along c, varies with preparation method and temperature).", "Measured: refractive index 1.501 (γ (soluble anhydrite), at 589 nm, in the basal plane).", "Measured: refractive index 1.548 (at 589 nm, along c, uniaxial form).", "Measured: refractive index 1.5 (γ-anhydrite (soluble anhydrite, anhydrite III), hexagonal, at 589 nm, in the basal plane, varies with preparation).", "Measured: refractive index 1.548 (γ, at 589 nm, along c)."], "ground_state": {"method": "r²SCAN", "program": "dft", "energy_above_hull_meV_per_atom": 13, "magnetic_order": "none"}, "notes_on_the_results": {"notes": ["The electrons' response keeps r²SCAN's own gap, which is about 6.5 eV on its k-mesh, though a mesh can miss the band edges. The cell is clamped, as above its acoustic resonances, so the part that a piezoelectric strain adds is left out.", "An assumed error of 0.06 eV/Å² in the force constants could change the largest r by about 0.02 pm/V.", "The product n³r is largest for about the same light and field as r.", "The ratio of n³r to the clamped permittivity along the field is largest for about the same light and field as r.", "The remaining notes are on the crystal's structure and ground state.", "The crystal lies 13 meV per atom above another structure of this formula, a measured one (COD 9017811) in space group Cmcm."]}, "run_times": {"this_property": ["r²SCAN DFPT Raman tensors and χ⁽²⁾ with their ground state (18 atoms, 3×3×3 k-mesh, further k-points of its own for the field's response): 48 s on 16 vCPUs (Intel Xeon).", "r²SCAN DFPT Γ-point phonons, permittivity and Born charges with their ground state (18 atoms, 4×4×4 k-mesh, further k-points of its own for the field's response): 37 s on 16 vCPUs (AMD EPYC).", "Together these used 23 vCPU-minutes."]}}